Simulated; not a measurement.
{"formula": "CaLuAgS3", "space_group": "C2/m", "property": "spin–orbit splittings at the band edges", "method": {"name": "r²SCAN with spin–orbit coupling", "program": "dft", "known_error": "In our tests on 11 semiconductors with no atom heavier than tellurium, r²SCAN's split-off energies were typically 5% under the measured ones (in Carrier and Wei, arXiv:cond-mat/0403409), while its gaps are usually too narrow, and its spin splittings have had only one test against measurement (Sakano et al., arXiv:1205.3005)."}, "notes": ["The bands, and so the gap, were made self-consistent with spin–orbit coupling, with no atom moved.", "The crystal has an inversion, which with time reversal keeps every level twofold, so no band's spins are split.", "Coordinates of k are in the reciprocal axes of the conventional cell.", "The remaining notes are on the crystal's structure and ground state.", "r²SCAN puts Cu's and Ag's filled d levels too high, so such a compound's gap is typically 0.6 to 1.1 eV too narrow, and can close."], "values": {"r²SCAN_gap_without_the_coupling_eV": 1.04, "r²SCAN_gap_with_the_coupling_eV": 1.03, "valence_top_at": "Γ", "conduction_bottom_at": "zone-boundary point k = (1, 0, 0)", "valence_spin_splitting_meV": 0, "valence_spin_splitting_coefficient_α_eV_Å": 0, "conduction_spin_splitting_meV": 0, "conduction_spin_splitting_coefficient_α_eV_Å": 0}, "structure": {"cell": {"a": 16.907, "b": 3.833, "c": 8.185, "beta": 103.85}, "sites": [["Ag", "4i", 0.0245, 0, 0.7153], ["Ca", "4i", 0.3678, 0, 0.9279], ["Lu", "4i", 0.3344, 0, 0.411], ["S", "2a", 0, 0, 0], ["S", "2d", 0, 0.5, 0.5], ["S", "4i", 0.1716, 0, 0.3588], ["S", "4i", 0.1842, 0, 0.8262]], "relaxed_in": "r²SCAN", "starting_structure": "a calculated one from the Open Quantum Materials Database"}, "ground_state": {"method": "r²SCAN", "program": "dft", "energy_above_hull_meV_per_atom": 43, "magnetic_order": "none"}, "notes_on_the_results": {"notes": ["Without the coupling, neither edge is a threefold level that lies clear of the other bands, so no split-off energy is given."]}, "run_times": {"this_property": ["r²SCAN+SOC single point with band energies (12 atoms, 36 k-points, with a search for the band edges over many further k-points): 17 s on 16 vCPUs (Intel Xeon)."]}}